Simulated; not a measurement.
{"formula": "CdZnSi2As4", "space_group": "I-4", "property": "vacancy", "of": {"defect": "As vacancy", "charge": 0}, "method": {"name": "r²SCAN supercell, relaxed in a fixed cell", "program": "dft", "known_error": "In 25 pure metals the vacancy's energy was 0.3 eV from the measured one on average and up to 1.1 eV off, and five vacancies other than O's in compounds with a gap were 0.2 to 1.1 eV too low; no alloy or metallic compound was checked, and of magnetic compounds only two oxides, whose O vacancies were 0.3 and 0.9 eV too high."}, "notes": ["It is in a supercell of 64 atoms that repeats every 11.5 Å.", "In the compound the chemical potential of As is at most its element's, and wherever it is lower, the vacancy costs less by as much.", "Only the neutral defect was calculated, though in a crystal with a gap a charged one may cost less.", "The remaining notes are on the crystal's structure and ground state.", "The gap in r²SCAN is typically 20 to 30% too narrow, by our tests."], "structure": {"cell": {"a": 5.754, "c": 10.965}, "sites": [["Cd", "2a", 0, 0, 0], ["Zn", "2c", 0, 0.5, 0.25], ["Si", "2b", 0, 0, 0.5], ["Si", "2d", 0, 0.5, 0.75], ["As", "8g", 0.2232, 0.2391, 0.63]], "relaxed_in": "r²SCAN", "starting_structure": "a calculated one from the Open Quantum Materials Database"}, "values": {"formation_energy_with_its_atom_put_in_its_element_eV": 2.59, "the_same_with_no_atom_moved_eV": 3.35, "element_as": "black As (space group Cmce, not its usual form)", "change_of_net_moment_muB": null}, "ground_state": {"method": "r²SCAN", "program": "dft", "energy_above_hull_meV_per_atom": 12, "magnetic_order": "none"}, "notes_on_the_results": {"notes": ["Relaxing moves the nearest atoms: 2 Si by 0.09 Å inwards on average; 1 Zn by 0.47 Å outwards; 1 Cd by 1.22 Å inwards. The distances that shorten by 0.4 Å or more, to under 3.6 Å, are 2 Cd–Si from 4.02 to 2.84 Å and 1 Cd–Zn from 3.97 to 3.55 Å.", "It has a moment of 0.57 μB. This cell's electrons don't divide between the spins in whole numbers, as a lone defect's would, so its moment is unsure. The crystal's gap in r²SCAN is 1.30 eV, and the vacancy leaves 1.0 empty states in it, about 0.4 eV above the valence band (from 0.0 to 0.6 eV in this cell). Its filled levels lie up to about 0.2 eV above the valence band, so any electrons that it frees lie there or lower.", "A learned potential (PET-OMat) gave DFT its first guess, and found no other low minimum by pushing the atoms around this vacancy. From the undistorted crystal, DFT reached the same energy."]}, "run_times": {"this_property": ["The learned potential PET-OMat, relaxations of a supercell with a vacancy (63 atoms, 1 defect position): 31 s on 16 vCPUs (Intel Xeon).", "r²SCAN relaxation in a fixed cell, 5 runs (9 k-points): from 65 s (63 atoms, 5 steps) to 2.0 min (63 atoms, 11 steps) on 16 vCPUs (AMD EPYC), summing to 7.5 min.", "r²SCAN single point, 6 runs (63 atoms, spin-polarised): from 61 s (9 k-points) to 2.3 min (16 k-points) on 16 vCPUs (AMD EPYC), summing to 7.8 min.", "r²SCAN single point, 2 runs (8 atoms): 13 s (72 k-points) and 18 s (128 k-points) on 4 vCPUs (Intel Xeon).", "Together these used 4.2 vCPU-hours.", "Its runs, timed or not, include those on the perfect crystal, but not any shared ones behind its element's energy."]}}